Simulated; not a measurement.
{"formula": "K2Na4BiSb", "space_group": "P-6m2", "property": "band gap", "method": {"name": "HSE06, without phonons or spin–orbit coupling, but for the values that name the coupling", "program": "dft", "known_error": "In our tests on 56 compounds of Tl, Pb or Bi, HSE06 without spin–orbit coupling missed the measured gap by 0.5 eV on average, and was usually too wide."}, "notes": ["The change that spin–orbit coupling makes to the gap is from HSE06 made self-consistent with it.", "The gap with the coupling is the one to compare with measurement.", "In our tests on 16 gaps under 4 eV, HSE06 with the coupling was 0.2 eV narrower than measured on average, and it can be 1 eV narrower in an ionic crystal.", "The remaining notes are on the crystal's structure and ground state.", "The ground state's two gaps alone don't show whether spin–orbit coupling has inverted the bands."], "caution": "Some of these results are doubtful; see the notes after them.", "structure": {"cell": {"a": 5.826, "c": 9.452}, "sites": [["K", "1a", 0, 0, 0], ["K", "1b", 0, 0, 0.5], ["Na", "2h", "1/3", "2/3", 0.3307], ["Na", "2i", "2/3", "1/3", 0.1735], ["Bi", "1c", "1/3", "2/3", 0], ["Sb", "1f", "2/3", "1/3", 0.5]], "relaxed_in": "r²SCAN+rVV10", "starting_structure": "a calculated one from the Open Quantum Materials Database"}, "values": {"band_gap_eV": 0.46, "gap_type": "direct", "valence_top_at": "Γ", "conduction_bottom_at": "Γ", "least_direct_gap_eV": 0.46, "band_gap_with_spin_orbit_eV": 0.09, "least_direct_gap_with_spin_orbit_eV": 0.09}, "ground_state": {"method": "r²SCAN+rVV10", "program": "dft", "energy_above_hull_meV_per_atom": 98, "band_gap_eV": 0.4, "band_gap_with_spin_orbit_eV": 0.12, "magnetic_order": "none"}, "notes_on_the_results": {"notes": ["The valence bands are as high at M, to within 0.01 eV.", "In so narrow a gap the coupling may have inverted the bands, which this calculation doesn't check."]}, "run_times": {"this_property": ["HSE06 single point with band energies, 2 runs (8 atoms): 20 s (75 k-points, bands at 4 k-points) and 23 s (48 k-points, bands at 3 k-points) on 16 vCPUs.", "HSE06+SOC single point (8 atoms, 48 k-points): 1.7 min on 16 vCPUs (Intel Xeon).", "HSE06+SOC single point with band energies, 2 runs (8 atoms, 48 k-points, bands at 3 k-points): 4.7 to 5.3 min each on 16 vCPUs (Intel Xeon).", "Together these used 3.3 vCPU-hours."]}}